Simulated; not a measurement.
{"formula": "Cr2SiO4", "space_group": "Fddd", "property": "the elastic constants, and the bulk, shear and Young's moduli", "method": {"name": "small strains, starting from the crystal as relaxed in revPBE", "program": "our DFT code", "run_in": "revPBE", "as_run": ["Our DFT code strained the relaxed crystal, in revPBE."], "by_quantity": ["bulk modulus: revPBE, Hill's mean"], "in_general": "The cell is strained slightly along each independent direction, its atoms are relaxed, and the elastic constants are read from the stresses, in the ground state's own method and magnetic order. The moduli are Hill's means for a dense polycrystal at 0 K. They say how a perfect crystal gives at first, and nothing of when it yields or breaks. Our DFT code, VASP or ABINIT gives the forces and stresses, and our own scripts fit the constants to them. Outside our DFT code they also relax the atoms, and they correct VASP's stress for its cutoff."}, "notes": ["Our DFT code strained the relaxed crystal, in revPBE."], "caution": "Some of these results are doubtful; see the notes after them.", "values": {"bulk_modulus_in_GPa": 87, "shear_modulus_in_GPa": 53, "Young's_modulus_in_GPa": 132}, "structure": {"origin_choice": 2, "cell": {"a": 5.762, "b": 10.281, "c": 11.122}, "sites": [["Cr", "16f", 0.125, 0.5019, 0.125], ["Si", "8a", 0.125, 0.125, 0.125], ["O", "32h", 0.0472, 0.2761, 0.4512]], "relaxed_in": "revPBE", "starting_structure": "a measured one from the Crystallography Open Database"}, "notes_on_the_results": {"notes": ["Elastic constants in GPa (atoms relaxed under strains of about 1%, x along a and y in the plane of a and b): C₁₁ = 282, C₁₂ = 40.3, C₁₃ = 135, C₂₂ = 53.2, C₂₃ = 50.8, C₃₃ = 304, C₄₄ = 40.1, C₅₅ = 79.7, C₆₆ = 46.6.", "A polycrystal, by Hill's mean: bulk modulus 86.9 GPa, shear modulus 52.9 GPa, Young's modulus 132 GPa, Poisson's ratio 0.25. The crystal is so anisotropic that the mean is only a rough guide, since Reuss's and Voigt's bounds put the bulk modulus between 52.5 and 121 GPa."]}, "run_times": {"this_calculation": ["Our DFT code, revPBE relaxation in a fixed cell for the elastic constants, 7 runs (14 atoms, 5×5×5 k-mesh, spin-polarised): from 7 s (1 step) to 28 s (6 steps) on 16 vCPUs, summing to 2.3 min."]}}